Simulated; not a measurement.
{"formula": "Ca3Sn4", "space_group": "Immm", "property": "relaxed structure and formation energy", "method": {"name": "r²SCAN", "program": "dft", "known_error": "On alloys and other crystals with few anions or none in our tests, it missed measured formation enthalpies by 0.05 eV per atom and volumes by 1.5% on average. Its competing phases and elements may have used any of our builds. Put on one zero, their energies agreed within 0.13 meV per atom in nine of ten, but about one magnetic run in fifty ended in another state."}, "notes": ["The values with spin–orbit coupling rest on a further run, with no atom moved. All the others leave it out.", "The hull is built from a list of measured and predicted phases of these elements, in the same method. Most of those were relaxed by a learned potential and then loosely by DFT, which in a few left the potential's cell as it was.", "The states at the Fermi level are averaged over about 0.1 eV.", "A label such as Ca1 counts that element's sites, in the structure's order.", "The formation energy is relative to fcc Ca and grey Sn.", "r²SCAN puts grey tin, the reference for Sn, about 0.1 eV per atom too far below white tin, the metal (against the real difference in Mehl et al., arXiv:2010.07168). So a metal's formation energy can be about 0.1 eV too high for each Sn atom, as our fit to measured intermetallics also finds, with a wide scatter. That changes its energy above the hull only where elemental Sn is a competing phase."], "caution": "Some of these results are doubtful; see the notes after them.", "structure": {"cell": {"a": 4.375, "b": 4.767, "c": 20.573}, "sites": [["Ca", "2a", 0, 0, 0], ["Ca", "4j", 0.5, 0, 0.1819], ["Sn", "4i", 0, 0, 0.4296], ["Sn", "4j", 0.5, 0, 0.3384]], "relaxed_in": "r²SCAN", "before_relaxation": {"source": "a guess, made by putting other elements into a known structure and scaling its cell", "space_group": "Immm", "cell": {"a": 4.255, "b": 5.066, "c": 19.697}, "sites": [["Ca", "2a", 0, 0, 0], ["Ca", "4j", 0.5, 0, 0.1834], ["Sn", "4i", 0, 0, 0.4349], ["Sn", "4j", 0.5, 0, 0.3623]]}}, "values": {"formation_energy_eV_per_atom": -0.566, "energy_above_hull_meV_per_atom": 98, "cohesive_energy_eV_per_atom": 3.32, "band_gap_eV": 0.0, "states_at_fermi_level_per_eV_per_atom": 0.38, "unenhanced_sommerfeld_coefficient_mJ_per_K2_per_mol_of_atoms": 0.91, "density_g_per_cm3": 4.61, "volume_Å3_per_atom": 30.64, "magnetic_order": "none", "formation_energy_with_spin_orbit_eV_per_atom": -0.567, "band_gap_with_spin_orbit_eV": 0.0, "states_at_fermi_level_with_spin_orbit_per_eV_per_atom": 0.38, "dimensions_of_bonding": 3, "is_polar": false, "nearest_neighbours_Å": {"Sn–Sn": 2.88, "Ca–Sn": 3.22}, "neighbours": {"Ca1": "8 Sn at 3.54 Å [4 more Sn at 4.09 Å]", "Ca2": "7 Sn (1 at 3.22, 4 at 3.26 and 2 at 3.31 Å)", "Sn1": "3 Sn (2 at 2.88 and 1 at 2.90 Å) and 6 Ca (2 at 3.31 and 4 at 3.54 Å)", "Sn2": "2 Sn at 2.88 Å (99° apart) and 5 Ca (1 at 3.22 and 4 at 3.26 Å)"}, "lowest_mixture_of_other_formulas": [{"formula": "CaSn", "space_group": "Cmcm", "share_of_atoms": 0.571, "formation_energy_eV_per_atom": -0.75, "structure_is_from": "the Materials Project"}, {"formula": "CaSn2", "space_group": "R-3m", "share_of_atoms": 0.429, "formation_energy_eV_per_atom": -0.548, "structure_is_by_analogy": true}], "energy_above_that_mixture_meV_per_atom": 98}, "notes_on_the_results": {"notes": ["DFT reaches this structure both by itself and after a learned potential has taken the relaxation's first steps. No distortion of lower symmetry was looked for, except any that an order of spins or orbitals brings, so the crystal may be unstable against one.", "The crystal's relaxation moved far from the starting structure.", "Another structure of this formula, one built by analogy with a form of Ca₃Ge₄, in space group P6_3/m, lies 51 meV per atom below the crystal. That structure has a formation energy of −0.617 eV per atom and 30.4 Å³ per atom, and is listed with 42 atoms in its primitive cell. On its own mesh of k-points, that structure's gap is 0.3 eV in r²SCAN (a full calculation, which looks between those k-points, may find it up to 1 eV narrower, or closed).", "No moments survive from a start with parallel spins."]}, "run_times": {"relaxation_and_ground_state": ["The learned potential PET-MAD, first guess at the structure, which DFT may not use (7 atoms): 12 s on 4 vCPUs (AMD EPYC).", "r²SCAN single point, 5 runs (7 atoms): from 9 s (160 k-points, light settings) to 20 s (432 k-points) on 4 vCPUs (AMD EPYC), summing to 65 s.", "r²SCAN relaxation, 2 runs (7 atoms): 10 s (240 k-points, 5 steps) and 11 s (432 k-points, 4 steps) on 16 vCPUs (AMD EPYC).", "r²SCAN relaxation (7 atoms, 64 k-points, 6 steps): 16 s on 4 vCPUs (AMD EPYC).", "r²SCAN single point with band energies (7 atoms, 200 k-points, bands at 220 k-points): 9 s on 16 vCPUs (AMD EPYC).", "r²SCAN single point with density of states (7 atoms, 144 k-points, 1,152-point k-mesh for the density of states): 9 s on 16 vCPUs (AMD EPYC).", "r²SCAN+SOC single point with density of states (7 atoms, 144 k-points, 1,152-point k-mesh for the density of states): 36 s on 16 vCPUs (AMD EPYC).", "Together these used 26 vCPU-minutes."]}}